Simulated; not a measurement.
{"formula": "La6CrGe2Se14", "space_group": "P1", "property": "band gap and magnetic moments under pressure", "method": {"name": "r²SCAN+rVV10, from cells of slightly less and more volume with the shape and atoms relaxed, at 0 K", "program": "dft", "known_error": "In our tests of r²SCAN on nine mostly stiff crystals without moments, the gap's dE/d ln V was on average 1.0 eV from the measured one and its dE/dP 7 meV per GPa, though a soft crystal's error per GPa can be many times that, and those tests say nothing of a magnet's slopes."}, "notes": ["The remaining notes are on the crystal's structure and ground state.", "Without a U, the gap in r²SCAN+rVV10 of a compound with moments on an open d shell can be several times too narrow.", "r²SCAN+rVV10 can choose the wrong magnetic order, or give one to a crystal that really has none."], "caution": "Some of these results are doubtful; see the notes after them.", "values": {"gap_slope_with_pressure_meV_per_GPa": -18.3, "gap_slope_with_log_volume_eV": 1.04, "least_direct_gap_slope_with_log_volume_eV": 0.66, "log_moment_slope_with_log_volume": 0.08, "hydrostatic_bulk_modulus_GPa": 56.9}, "structure": {"cell": {"a": 6.095, "b": 10.625, "c": 10.753, "alpha": 119.24, "beta": 90.44, "gamma": 90.03}, "sites": [["La", "1a", 0, 0, 0], ["La", "1a", 0.0016, 0.4183, 0.507], ["La", "1a", 0.0048, 0.9001, 0.4129], ["La", "1a", 0.4967, 0.1276, 0.7677], ["La", "1a", 0.4983, 0.6458, 0.8637], ["La", "1a", 0.5013, 0.5423, 0.2745], ["Cr", "1a", 0.7329, 0.7721, 0.636], ["Ge", "1a", 0.0817, 0.4421, 0.9703], ["Ge", "1a", 0.5885, 0.1033, 0.3047], ["Se", "1a", 0.2081, 0.1075, 0.3083], ["Se", "1a", 0.2303, 0.3564, 0.7391], ["Se", "1a", 0.2334, 0.6757, 0.1146], ["Se", "1a", 0.2346, 0.289, 0.0501], ["Se", "1a", 0.4844, 0.9394, 0.8988], ["Se", "1a", 0.5012, 0.8567, 0.4837], ["Se", "1a", 0.5027, 0.5334, 0.5502], ["Se", "1a", 0.7018, 0.4376, 0.9669], ["Se", "1a", 0.737, 0.87, 0.161], ["Se", "1a", 0.7391, 0.1896, 0.5359], ["Se", "1a", 0.7387, 0.2538, 0.2214], ["Se", "1a", 0.9658, 0.0102, 0.7275], ["Se", "1a", 0.9659, 0.6852, 0.7875], ["Se", "1a", 0.9828, 0.6067, 0.3754]], "relaxed_in": "r²SCAN+rVV10", "starting_structure": "a guess, made by putting other elements into another crystal's structure, and relaxing or resizing it with learned potentials"}, "ground_state": {"method": "r²SCAN+rVV10", "program": "dft", "energy_above_hull_meV_per_atom": 6, "band_gap_eV": 0.51, "magnetic_order": "ferromagnetic", "kind_of_order_is_decided_in_this_method": false}, "notes_on_the_results": {"notes": ["With 2% less and more volume (steps of 0.02 in ln V), and the shape and atoms relaxed, in the same magnetic order, the pressure changes by +1.19 and −1.09 GPa, which is a bulk modulus of 56.9 GPa. Each 1% of volume changes a by 0.33%, b by 0.34% and c by 0.33%, and the angles too.", "The r²SCAN+rVV10 gap changes by −21 meV when squeezed and by +21 meV when stretched, so dE/d ln V is 1.04 eV and dE/dP is −18.3 meV per GPa.", "The least direct gap changes by −13 meV when squeezed and by +13 meV when stretched, so its dE/d ln V is 0.66 eV and its dE/dP is −11.6 meV per GPa.", "The integral of the spin density's size, which is 0.20 μB per atom, changes by −0.16% when squeezed and by +0.16% when stretched, so d ln m/d ln V is 0.08. The net moment doesn't change.", "A slope of under 1 eV in the volume is within the method's error, so even its sign is unsure.", "The remaining notes are on the crystal's structure and ground state.", "The crystal's relaxation began in space group P3 with 23 atoms in the primitive cell, and didn't keep that symmetry.", "The magnetic order is undecided, since the lowest states are too close to rank with confidence."]}, "run_times": {"this_property": ["r²SCAN+rVV10 relaxation in a fixed cell, 11 runs (23 atoms, 72 k-points, spin-polarised): from 2.0 min (3 steps) to 12 min (5 steps) on 16 vCPUs, summing to 91 min.", "r²SCAN+rVV10 single point with band energies, 3 runs (23 atoms, 72 k-points, bands at 54 k-points, spin-polarised): 2.2 to 4.1 min each on 16 vCPUs, summing to 10 min.", "Together these used 27 vCPU-hours."]}}